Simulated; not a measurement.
{"formula": "ZnMnZrS4", "space_group": "Imma", "property": "Bader charges", "method": {"name": "r²SCAN, with Bader's analysis of the density", "program": "our DFT code", "known_error": "In our tests on over 100 crystals, our DFT code's and VASP's mean charges of an element differed by 0.01 e in the median, and by about 0.3 e at most, in perchlorates, where our DFT code's match a calculation with all the electrons."}, "notes": ["A Bader charge is not an oxidation state: in a salt it's usually smaller, and in an alloy it also counts how the atoms share the space.", "Our own script averages the atoms' charges, and gives any maximum of the density on a bond between two like atoms of a non-metal or metalloid to those atoms.", "Electrons between the atoms, as in an electride, count as an atom's unless the density has a maximum there.", "The remaining notes are on the crystal's structure and ground state.", "r²SCAN can give a metal moments that are too large, or that the real one lacks, and can choose the wrong order."], "caution": "The crystal's structure or ground state is in some doubt; see the notes after the results.", "structure": {"cell": {"a": 7.314, "b": 7.418, "c": 10.545}, "sites": [["Zn", "4e", 0, 0.25, 0.6413], ["Mn", "4c", 0.25, 0.25, 0.25], ["Zr", "4a", 0, 0, 0], ["S", "8h", 0, 0.0142, 0.2421], ["S", "8i", 0.2444, 0.25, 0.0001]], "relaxed_in": "r²SCAN", "starting_structure": "a calculated one from the Alexandria database"}, "values": {"mean_charges_e": {"Zn": 1.0, "Mn": 1.3, "Zr": 2.22, "S": -1.13}, "mean_basin_volumes_Å3": {"Zn": 13.7, "Mn": 11.2, "Zr": 12.4, "S": 26.4}}, "ground_state": {"method": "r²SCAN", "program": "our DFT code", "energy_above_hull_meV_per_atom": 52, "magnetic_order": "antiferromagnetic"}, "notes_on_the_results": {"notes": ["The remaining notes are on the crystal's structure and ground state.", "The ground state's bands, in r²SCAN, touch or overlap only slightly, and that functional can close a real gap."]}, "run_times": {"this_property": ["Our DFT code, r²SCAN single point with Bader charges (28 atoms, 150 k-points, spin-polarised): 47 s on 16 vCPUs (AMD EPYC)."]}}